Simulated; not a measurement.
{"formula": "Cu", "space_group": "Fm-3m", "property": "dilute substitutional solute", "of": {"solute": "Pd"}, "method": {"name": "r²SCAN supercell, relaxed in a fixed cell and corrected for its strain", "program": "dft", "known_error": "In pure non-magnetic metals, plain r²SCAN missed 22 measured heats of solution by 0.13 eV on average and up to 0.5, 32 changes of volume by 0.6 Å³ and up to 3.8, with transition metals' the worst, and 18 bindings with a vacancy by 0.07 eV and up to 0.2, and all three heats at saturation were 0.3 to 0.7 eV too high."}, "notes": ["One atom of Pd took the place of one of Cu in a supercell of 64 atoms that repeats every 10.1 Å, and the atoms were relaxed in the fixed cell.", "No site between the atoms was calculated. Each relaxation kept its starting symmetry, so a lower form with less would have been missed. Zero-point motion and the entropy of vibrations are left out."], "caution": "The crystal's structure or ground state is in some doubt; see the notes after the results.", "values": {"replaces": "Cu", "heat_of_solution_from_its_element_eV": -0.34, "heat_of_solution_at_saturation_eV": 0.06, "change_of_volume_Å3_per_solute_atom": 4.0, "strongest_binding_with_a_neighbouring_vacancy_eV": 0.02}, "structure": {"cell": {"a": 3.577}, "sites": [["Cu", "4a", 0, 0, 0]], "relaxed_in": "r²SCAN", "starting_structure": "a measured one from the Crystallography Open Database"}, "ground_state": {"method": "r²SCAN", "program": "dft", "energy_above_hull_meV_per_atom": 0, "magnetic_order": "none"}, "notes_on_the_results": {"notes": ["Its heat of solution is −0.34 eV, counted from fcc Pd (space group Fm-3m, ferromagnetic in r²SCAN, unlike the real metal; the moments lower it by about 10 meV per atom), so dissolving it gives off heat. At saturation the heat is 0.06 eV, with a chemical potential, counted from the element at 0 K, of −0.40 eV for Pd, in equilibrium with solid PdCu₈ from Alexandria. That heat depends on how stable solid PdCu₈ really is, for which only a predicted structure was used. The higher that is, the less dissolves.", "Relaxing moves the nearest atoms: 12 Cu by 0.04 Å outwards on average. By the cell's stress and the host's bulk modulus, each atom of Pd would swell the crystal by 4.0 Å³, or 35% of a mean atom's volume. The Pd has next to no moment.", "Its binding energy with a vacancy of Cu at 2.53 Å is 0.02 eV, which is too little to tell from none. There the Pd moves 0.08 Å towards the empty site. That is counted from the solute and the vacancy in cells of their own, with every cell corrected for its strain.", "The remaining notes are on the crystal's structure and ground state.", "Only estimates put some other structures of this formula higher, so one may still be lower. They rest partly on a stored DFT result in the DFT code's r²SCAN+rVV10, shifted by a fit to the scale of the DFT code's r²SCAN, and partly on structures that a learned potential relaxed, and DFT didn't."]}, "run_times": {"this_property": ["Choice of a supercell: 6 s on 16 vCPUs (AMD EPYC).", "r²SCAN single point, 3 runs (1 atom, 24×24×24 k-mesh): 4 to 5 s each on 4 vCPUs (AMD EPYC), summing to 14 s.", "r²SCAN single point, 7 runs: from 27 s (64 atoms, 3×3×3 k-mesh, spin-polarised) to 4.2 min (63 atoms, 6×6×6 k-mesh) on 16 vCPUs (AMD EPYC), summing to 11 min.", "r²SCAN relaxation in a fixed cell, 6 runs (3×3×3 k-mesh, 4 steps): from 21 s (64 atoms) to 78 s (63 atoms) on 16 vCPUs (AMD EPYC), summing to 4.0 min.", "Together these used 4.0 vCPU-hours.", "Its runs, timed or not, include those on the perfect crystal, but not any shared ones behind its elements' energies and its competing phases."]}}